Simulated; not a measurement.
{"film": "amorphous In–Ga–Sn oxide (In:Ga:Sn = 4:1:1)", "defect": "one added H", "series": "Added H atoms in amorphous In–Ga–Sn oxide (In:Ga:Sn = 4:1:1), from site to site", "method": "Plane-wave PAW DFT in our DFT code, at the one k-point (¼, ¼, ¼) and at the film's own fixed lattice. r²SCAN found the structures, with the middle of a smooth cutoff at 330 eV in the searches and then at 540 eV. HSE06, DD-PBE0 and HISS are single points at those structures, at 510 eV. DD-PBE0 has 1/ε∞ = 0.254 of exact exchange, by the film's calculated ε∞, and HISS is a double range-separated hybrid. An even number of electrons was relaxed without spin, and then tested for a lower magnetic state in r²SCAN, but in the hybrids only at saddles with a narrow gap. \"HSE06, relaxed\" is no single point, but has each structure converged again in HSE06. At each charge DFT relaxed starting structures about the site, and for a full shell that stayed there a learned potential proposed more. The lowest form at the site was taken, which needn't be the lowest in the cell. Where hops were searched, it then settled, step by step, into any lower minimum that it reaches with its electrons kept, either over less than 0.2 eV or, if that minimum is no hop away, by a way no higher than its lowest hop. Values are for the settled form unless they say otherwise. H was searched throughout one sphere, of radius 3.5 Å about an O, so its forms lie at different places. At +1 it's a hydroxyl. At −1 it was searched as H⁻ on metal, and separately as a hydroxyl beside two electrons that metals trap within 4.2 Å of the H, and a level takes the lower of those in each method unless it says otherwise. That second search mostly began by drawing two metals together as the O between them made way, or by making room for a lone pair on any Sn, Sb or Ge. It had no learned potential, hops or settling, so how fast its form arises is unknown, and charge 0 wasn't started from it. A hop moves an O or H by over 1.5 Å to another site, or changes what an H is bonded to. It keeps any trapped electrons at every minimum and saddle on its way, and in r²SCAN has a barrier back of at least 0.15 eV. Its barrier is r²SCAN's highest saddle over the start, with no zero-point energy or correction for images. Where it has several, those within 0.1 eV of that one were tested too, and some lower ones, as where its prefactor is large. Its rate adds the waiting time over any of them that lengthens the wait by a quarter or more in some method. An untested one may still be the slowest. A rate is along that one way, and counts no time in any minimum but the start. A hop's end may fall further. A single hop may be undone, so these aren't the activation energies of diffusion. Climbing-image nudged elastic bands (NEBs) ran towards the likeliest neighbouring minima. A saddle was sought at each hump, and any that converged was relaxed down both sides, until saddles, or NEBs with no hump, joined the two ends, or a few rounds had run. The lowest hops found are given, with each sort of end in turn. Rates are from harmonic transition-state theory with quantum modes and no thermal expansion, times Skodje and Truhlar's tunnelling factor for a parabolic barrier. A prefactor is one saddle's rate divided by exp(−barrier/kT), so it includes the zero-point energy, which the barrier leaves out. Every method's rate has r²SCAN's prefactor, in which any other mode within 15 cm⁻¹ of zero counts as 15. The modes are the whole cell's, at the lower cutoff. Structures and charges are r²SCAN's. A metal counts as bonded to O and to H within 2.65 and 2.45 Å for In, 2.35 and 2.2 Å for Ga and 2.6 and 2.35 Å for Sn. A bond to O is broken or made if it passes that by 0.15 Å on both sides. Coordinates are in Å from the O, the vacant site, the H or the middle of two H.", "film's_making": "The film is modelled by 6 cubic and periodic cells of 155 atoms, with no surface and no hydrogen of their own. They're fully oxidised (In at +3, Ga at +3, Sn at +4), so no cation dopes them, and they have no carriers. A learned potential cooled each from a melt, at 30 K/ps from 1,900 to 700 K, at no pressure. Its cations began mixed at random, and cells so small can't show whether they would separate. r²SCAN relaxed the cells to zero pressure, though a cube keeps a shear stress, mostly of 1 to 2 GPa, and aged them: it put a vacancy (neutral, and +2) or a proton at each O, or a hydride beside each metal atom, relaxed, undid that and relaxed again, and kept forms that were over 0.04 eV lower with no O–O or metal–metal bond. A wider search can still find lower ones. A sputtered or ALD film isn't made so, and its structure may differ.", "known_errors": "A random sample of defects was repeated, across some tens of amorphous oxides of In or Sn with various other cations. At the same structures, 55 r²SCAN barriers differed in VASP by 0.04 eV (root mean square; 5% of their mean). Against the RPA at the same structures, 227 barriers differed by 14% of their mean in r²SCAN, 8% in HSE06, 7% in DD-PBE0 and 18% in HISS (root mean squares). On average r²SCAN's were 7% lower, and HISS's 7% higher. The following tests are of the same methods in amorphous In–Ga–Zn oxides, and not in this film. At 34 sites r²SCAN's search was repeated with twice the effort and another seed. Of their 50 lowest barriers, 37 stayed within 0.05 eV. The rest moved by a median of 24%, and three several-fold, mostly as the defect began in another form. At the full cutoff and with opposite finite differences, 12 hops' r²SCAN prefactors moved by 0.08 of a decade (root mean square; 20%), but the harmonic approximation itself wasn't tested. Converged again in cells eight times as large, in r²SCAN at the lower cutoff, 61 barriers moved by 0.10 eV (root mean square; 12% of their mean), and most where the defect rearranges the film widely. Nine more had saddles whose filled level lay over r²SCAN's conduction edge or within 0.3 eV of it, and at least four of those ionised. Even with their electrons kept at the defect, the nine fell by 25% on average (17% in HSE06 at those structures), and two by over 75%. ", "lab_check": "Nothing that this method gives for defects in this film has been checked against measurements. Against six measured amorphous oxides with Sn or Mg, HSE06's gaps were on average 31% too narrow, and HISS's and DD-PBE0's 12 and 15% off (root mean squares). What follows is of the same method in oxides of In, Ga and Zn alone. We found no measurement of single hops in a film, or of H⁻'s, so only H⁺'s long-range diffusion was tested. For H⁺ in crystalline In₂O₃, HSE06's diffusivity at 450 °C was 6 times the measured one, within our bar of 30 times, but its activation energy was 44% (0.21 eV) too high, which misses our bar of 25%. In amorphous InGaZnO₄, HSE06's diffusivity (a geometric mean of eight cells) was off from four measured ones by a factor of 12 (from the logarithms' root mean square), within the bar of 30, being about 12 times too low at 100 °C and 19 times too high at 400. Its activation energy was 54% (0.44 eV) over the slope through those four, which misses the bar of 25%, and the other methods' were 46 to 68% over. The search was widened after the first comparison, in which HSE06 had a factor of 14 and 61%. The four are from one study, by way of a later paper's figure, of films rich in H whose ratio we took to be 1:1:1, and don't lie on one line: deuterium's slope up to 200 °C is 0.89 eV, and H's from 300 °C is 1.29. In crystalline ZnO, where we set no bar as measured slopes disagree, HSE06's diffusivity at 300 °C was about 85 times two measured ones, which traps may lower. Models of films' anneals and transistors' drift that were built on like calculations have missed their tests against measurements.", "cell": {"atoms": "In40 Ga10 Sn10 O95", "side_Å": 12.5, "film's_density_g/cm³": 6.61}, "site": "cell 3, site 115, an O that was chosen at random, apart from its cell's others", "charges": [{"charge": "+1", "start": {"hydrogen_is": "a hydroxyl", "hydrogen": [{"nearest_O_Å": 1.049, "next_O_Å": 1.4, "between_those_O_Å": 2.43, "nearest_O's_metals": "Ga at 2.03 Å (5 O), Sn at 2.31 Å (6 O), In at 2.35 Å (6 O)", "Bader_charge_e": 0.63}]}, "search": "16 relaxations at neighbouring places, 43 NEBs and 37 saddles", "hops": [{"hop": "the proton moves to another O", "saddles_on_the_way": 2, "H_moves_Å": [2.89], "film's_change": {"furthest_move": "O by 0.89 Å", "move_over_0.5_Å": "2 O", "bonds_broken": "1 In–O and 1 Sn–O", "bonds_made": "3 In–O, 1 Ga–O and 1 Sn–O"}, "saddle": {"its_unstable_mode_moves_most": "H", "hydrogen": [{"nearest_O_Å": 1.138, "next_O_Å": 1.33, "between_those_O_Å": 2.47, "nearest_O's_metals": "Sn at 2.09 Å (6 O), In at 2.22 Å (5 O), In at 2.28 Å (6 O)", "Bader_charge_e": 0.6}], "atoms_within_3.5_Å_of_the_moving_H_xyz": "H 0.00 0.00 0.00; O 0.93 -0.62 0.20; O -1.04 0.76 -0.33; Sn 2.13 1.03 -0.29; In -2.11 -0.97 0.77; O -1.35 -1.81 -0.98; O 1.04 1.88 1.47; O -1.32 0.24 2.26; O 1.03 1.13 -2.15; Sn -1.07 2.09 1.26; In -1.11 -0.08 -2.49; In 0.66 -2.49 -1.07; In 1.24 -1.80 2.06; O 0.66 -1.35 -2.91", "imaginary_wavenumber_cm⁻¹": 423}, "end": {"hydrogen_is": "a hydroxyl", "hydrogen": [{"nearest_O_Å": 0.981, "next_O_Å": 2.06, "between_those_O_Å": 3.01, "nearest_O's_metals": "Sn at 2.13 Å (6 O), In at 2.30 Å (6 O), In at 2.37 Å (6 O)", "Bader_charge_e": 0.6}]}, "end_over_the_start_eV": {"r²SCAN": 0.91, "HSE06": 1.02, "DD-PBE0": 1.02, "HISS": 1.19, "HSE06, relaxed": 0.98}, "barrier_eV": {"r²SCAN": 1.18, "HSE06": 1.27, "DD-PBE0": 1.28, "HISS": 1.46, "HSE06, relaxed": 1.24}, "barrier's_range_across_methods": {"eV": 0.28, "percent_of_their_mean": 22}, "zero-point_change_eV": -0.1, "other_saddles_that_slow_it": [{"over_r²SCAN's_highest_eV": {"r²SCAN": -0.01, "HSE06": 0.01, "DD-PBE0": 0.01, "HISS": 0.01}, "imaginary_wavenumber_cm⁻¹": 87, "zero-point_change_eV": -0.03, "prefactor_THz": {"100 °C": 140.0, "250 °C": 170.0, "400 °C": 200.0}}], "rates": {"100 °C": {"prefactor_THz": 700.0, "log10_of_the_rate_per_second": {"r²SCAN": -1.8, "HSE06": -3.3, "DD-PBE0": -3.3, "HISS": -5.7, "HSE06, relaxed": -2.9}, "range_in_decades": 3.9, "H's_rate_over_D's": 0.9}, "250 °C": {"prefactor_THz": 390.0, "log10_of_the_rate_per_second": {"r²SCAN": 2.8, "HSE06": 1.7, "DD-PBE0": 1.7, "HISS": 0.0, "HSE06, relaxed": 2.0}, "range_in_decades": 2.8, "H's_rate_over_D's": 1.0}, "400 °C": {"prefactor_THz": 290.0, "log10_of_the_rate_per_second": {"r²SCAN": 5.3, "HSE06": 4.5, "DD-PBE0": 4.5, "HISS": 3.1, "HSE06, relaxed": 4.7}, "range_in_decades": 2.2, "H's_rate_over_D's": 1.1}}, "notes": ["Its rates, and H's over D's (in r²SCAN), count the other saddle given too, while the barrier and the prefactor beside them are those of r²SCAN's highest alone. A height over it is from single points at both saddles, as the search left them, with spin tested only at a narrow gap. Relaxed HSE06 takes HSE06's."]}, {"hop": "the proton moves to another O", "saddles_on_the_way": 2, "at_the_highest": "H turns on its O", "H_moves_Å": [3.94], "film's_change": {"furthest_move": "O by 0.83 Å", "move_over_0.5_Å": "2 O", "bonds_broken": "1 Sn–O", "bonds_made": "1 In–O"}, "saddle": {"its_unstable_mode_moves_most": "H", "hydrogen": [{"nearest_O_Å": 0.962, "next_O_Å": 2.19, "between_those_O_Å": 2.77, "nearest_O's_metals": "In at 2.21 Å (6 O), Sn at 2.27 Å (6 O), Sn at 2.55 Å (6 O)", "Bader_charge_e": 0.53}], "atoms_within_3.5_Å_of_the_moving_H_xyz": "H 0.00 0.00 0.00; O 0.32 -0.84 0.34; Ga 0.97 1.89 0.01; O 1.16 0.97 -1.58; In -1.50 -1.91 -0.32; O 1.66 1.24 1.57; O -1.92 -0.30 1.94; O -1.54 -0.77 -2.16; Sn 1.65 -0.71 2.18; O -0.62 2.89 -0.11; Sn 2.08 -1.96 -1.14; Ga -0.04 0.09 -3.10; O 0.47 -3.12 -0.67; O -2.86 1.33 -0.82; Ga -1.70 2.45 -1.61; O 2.79 -1.80 0.77; O 1.18 -1.44 -2.90", "imaginary_wavenumber_cm⁻¹": 442}, "end": {"hydrogen_is": "a hydroxyl", "hydrogen": [{"nearest_O_Å": 0.978, "next_O_Å": 1.62, "between_those_O_Å": 2.58, "nearest_O's_metals": "Ga at 1.90 Å (5 O), In at 2.12 Å (6 O)", "Bader_charge_e": 0.59}]}, "end_over_the_start_eV": {"r²SCAN": 0.66, "HSE06": 0.69, "DD-PBE0": 0.69, "HISS": 0.74}, "barrier_eV": {"r²SCAN": 1.2, "HSE06": 1.35, "DD-PBE0": 1.35, "HISS": 1.46, "HSE06, relaxed": 1.35}, "barrier's_range_across_methods": {"eV": 0.26, "percent_of_their_mean": 19}, "zero-point_change_eV": -0.03, "rates": {"100 °C": {"prefactor_THz": 160.0, "log10_of_the_rate_per_second": {"r²SCAN": -2.0, "HSE06": -4.1, "DD-PBE0": -4.0, "HISS": -5.5, "HSE06, relaxed": -4.0}, "range_in_decades": 3.5, "H's_rate_over_D's": 1.0}, "250 °C": {"prefactor_THz": 210.0, "log10_of_the_rate_per_second": {"r²SCAN": 2.7, "HSE06": 1.3, "DD-PBE0": 1.3, "HISS": 0.2, "HSE06, relaxed": 1.3}, "range_in_decades": 2.5, "H's_rate_over_D's": 1.0}, "400 °C": {"prefactor_THz": 250.0, "log10_of_the_rate_per_second": {"r²SCAN": 5.4, "HSE06": 4.3, "DD-PBE0": 4.3, "HISS": 3.5, "HSE06, relaxed": 4.3}, "range_in_decades": 1.9, "H's_rate_over_D's": 1.0}}, "notes": ["At the end, relaxing in HSE06 led to another structure, with a move of 0.6 Å, so that has no value."]}, {"hop": "the proton moves to another O", "saddles_on_the_way": 2, "H_moves_Å": [2.9], "film's_change": {"furthest_move": "O by 0.93 Å", "move_over_0.5_Å": "2 O", "bonds_broken": "2 In–O and 1 Sn–O", "bonds_made": "2 In–O, 1 Ga–O and 1 Sn–O"}, "saddle": {"its_unstable_mode_moves_most": "H", "hydrogen": [{"nearest_O_Å": 1.206, "next_O_Å": 1.27, "between_those_O_Å": 2.45, "nearest_O's_metals": "Ga at 2.02 Å (6 O), Sn at 2.22 Å (6 O), In at 2.33 Å (7 O)", "Bader_charge_e": 0.58}], "atoms_within_3.5_Å_of_the_moving_H_xyz": "H 0.00 0.00 0.00; O -0.81 -0.22 -0.86; O 0.79 -0.13 0.98; In -1.00 -1.51 1.07; Ga 0.57 0.53 -2.13; O 1.80 1.36 -0.77; Ga 1.39 1.79 1.02; O 1.71 -1.07 -1.88; Sn 2.46 -1.47 0.00; O 0.92 -2.68 0.54; O -2.42 1.73 0.29; Ga -1.19 2.78 -0.52; Sn -3.00 0.14 -0.89; O -0.59 2.14 -2.27; O -0.06 3.07 0.95; O -3.02 -0.78 0.97; O -1.39 -0.05 3.04", "imaginary_wavenumber_cm⁻¹": 1076}, "end": {"hydrogen_is": "a hydroxyl", "hydrogen": [{"nearest_O_Å": 0.99, "next_O_Å": 1.67, "between_those_O_Å": 2.55, "nearest_O's_metals": "Ga at 2.12 Å (6 O), In at 2.24 Å (7 O), Sn at 2.38 Å (6 O)", "Bader_charge_e": 0.57}]}, "end_over_the_start_eV": {"r²SCAN": 0.89, "HSE06": 1.04, "DD-PBE0": 1.05, "HISS": 1.24, "HSE06, relaxed": 0.99}, "barrier_eV": {"r²SCAN": 1.67, "HSE06": 1.79, "DD-PBE0": 1.79, "HISS": 1.98, "HSE06, relaxed": 1.77}, "barrier's_range_across_methods": {"eV": 0.3, "percent_of_their_mean": 17}, "zero-point_change_eV": -0.13, "rates": {"100 °C": {"prefactor_THz": 13000.0, "log10_of_the_rate_per_second": {"r²SCAN": -6.5, "HSE06": -8.0, "DD-PBE0": -8.1, "HISS": -10.6, "HSE06, relaxed": -7.8}, "range_in_decades": 4.1, "H's_rate_over_D's": 3.7}, "250 °C": {"prefactor_THz": 4100.0, "log10_of_the_rate_per_second": {"r²SCAN": -0.5, "HSE06": -1.6, "DD-PBE0": -1.7, "HISS": -3.4, "HSE06, relaxed": -1.4}, "range_in_decades": 2.9, "H's_rate_over_D's": 2.3}, "400 °C": {"prefactor_THz": 2500.0, "log10_of_the_rate_per_second": {"r²SCAN": 2.9, "HSE06": 2.0, "DD-PBE0": 2.0, "HISS": 0.6, "HSE06, relaxed": 2.1}, "range_in_decades": 2.3, "H's_rate_over_D's": 1.9}}, "notes": ["Its prefactor is unusually large, as the modes are much softer at the saddle. The harmonic rate may be too high, or another of its saddles may limit it."]}]}, {"charge": "−1", "start": {"hydrogen_is": "H on metal", "hydrogen": [{"nearest_O_Å": 2.192, "its_metals": "In at 1.83 Å (5 O), In at 1.96 Å (5 O), In at 2.42 Å (6 O)", "Bader_charge_e": -0.42}]}, "search": "22 relaxations at neighbouring places, 12 NEBs and 21 saddles", "ionising": "It can give electrons to the conduction band, as it becomes a hydroxyl. In r²SCAN the lowest such way found has its top 0.43 eV over the start. That is only an upper bound, and has no rate, since the band lies well over its true edge at this k-point.", "hops": [{"hop": "H moves among the metals", "saddles_on_the_way": 2, "H_moves_Å": [2.47], "film's_change": {"furthest_move": "O by 0.86 Å", "move_over_0.5_Å": "3 O", "bonds_broken": "1 In–O, 1 Ga–O and 2 Sn–O", "bonds_made": "2 In–O and 2 Sn–O"}, "saddle": {"its_unstable_mode_moves_most": "H", "hydrogen": [{"nearest_O_Å": 2.144, "its_metals": "In at 1.75 Å (5 O), In at 2.32 Å (5 O)", "Bader_charge_e": -0.33}], "atoms_within_3.5_Å_of_the_moving_H_xyz": "H 0.00 0.00 0.00; In 1.70 0.05 -0.41; O -1.27 0.98 -1.42; O -0.75 -1.70 1.22; In -1.50 -1.59 -0.79; O 1.18 2.29 -0.48; O 1.54 -2.08 -0.45; O 1.88 -0.72 1.98; O 1.61 -0.01 -2.61; Sn 1.17 -2.54 1.45; O -1.05 1.57 2.64; In -0.65 3.00 -1.13; In -0.52 0.39 -3.31; In 0.65 0.31 3.30", "imaginary_wavenumber_cm⁻¹": 248}, "end": {"hydrogen_is": "H on metal", "hydrogen": [{"nearest_O_Å": 2.479, "its_metals": "In at 1.72 Å (4 O)", "Bader_charge_e": -0.34}]}, "end_over_the_start_eV": {"r²SCAN": -0.1, "HSE06": -0.05, "DD-PBE0": -0.06, "HISS": -0.05, "HSE06, relaxed": -0.05}, "barrier_eV": {"r²SCAN": 0.25, "HSE06": 0.27, "DD-PBE0": 0.27, "HISS": 0.27, "HSE06, relaxed": 0.28}, "barrier's_range_across_methods": {"eV": 0.03, "percent_of_their_mean": 10}, "zero-point_change_eV": -0.03, "rates": {"100 °C": {"prefactor_THz": 42.0, "log10_of_the_rate_per_second": {"r²SCAN": 10.2, "HSE06": 10.0, "DD-PBE0": 10.0, "HISS": 10.0, "HSE06, relaxed": 9.9}, "range_in_decades": 0.4, "H's_rate_over_D's": 1.3}, "250 °C": {"prefactor_THz": 38.0, "log10_of_the_rate_per_second": {"r²SCAN": 11.2, "HSE06": 11.0, "DD-PBE0": 11.0, "HISS": 11.0, "HSE06, relaxed": 10.9}, "range_in_decades": 0.3, "H's_rate_over_D's": 1.2}, "400 °C": {"prefactor_THz": 36.0, "log10_of_the_rate_per_second": {"r²SCAN": 11.7, "HSE06": 11.5, "DD-PBE0": 11.6, "HISS": 11.5, "HSE06, relaxed": 11.5}, "range_in_decades": 0.2, "H's_rate_over_D's": 1.2}}}]}], "note_on_the_runs": "A run of rough relaxations has up to four, with the time of all and the steps of the longest.", "run_times": ["rough r²SCAN relaxations of a search, in our DFT code, 10 runs (156 atoms): 147 to 862 s each on 4 vCPUs (AMD EPYC, Intel Xeon).", "rough r²SCAN bands, with their saddles and descents, in our DFT code, 55 runs (156 atoms): 226 to 7,267 s each on 4 vCPUs (AMD EPYC, Intel Xeon).", "r²SCAN saddle search and single point, in our DFT code, 5 runs (156 atoms): 264 to 563 s each on 8 vCPUs (AMD EPYC, Intel Xeon).", "single points in HSE06, DD-PBE0, HISS, with the search for lower states, in our DFT code, 8 runs (156 atoms): 38 to 71 s each on one H100.", "HSE06 saddle search and single point, in our DFT code, 4 runs (156 atoms): 29 to 46 s each on one H100.", "r²SCAN relaxation and single point, in our DFT code, 4 runs (156 atoms): 159 to 472 s each on 8 vCPUs (AMD EPYC, Intel Xeon).", "HSE06 relaxation and single point, in our DFT code, 4 runs (156 atoms): 26 to 35 s each on one H100.", "the whole cell's rough r²SCAN force constants, by finite differences, in our DFT code, 8 runs (156 atoms): 164 to 174 s each on one H100.", "single points in r²SCAN, HSE06, DD-PBE0, HISS, with the search for lower states, in our DFT code, 4 runs (156 atoms): 42 to 78 s each on one H100."]}